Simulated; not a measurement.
{"material": "amorphous Zn₅₆Ge₂₂Ga₁₄Zr₈ oxide", "family": "amorphous oxide semiconductors", "design": {"base": "Zn", "second": "Zr", "second_percent": 8, "third": "Ge", "third_percent": 22, "fourth": "Ga", "fourth_percent": 14}, "nominal_atomic_percent": {"Ga": 5.91, "Ge": 9.28, "O": 57.81, "Zn": 23.63, "Zr": 3.38}, "method": "One cell of this glass, which learned potentials quenched from the melt and DFT then relaxed. One cell's values scatter about the glass's. Springs kept the hot anions from pairing. So fast a quench leaves more disorder than a real glass has, and the composition may really crystallise or unmix. VASP then calculated the cells in r²SCAN+rVV10 at one k-point, without spin. A cell counts as relaxed if no force is over 0.15 eV/Å. A learned potential proposes how the ions follow a strain or a field, and directions in which it slides are pinned. That can leave one cell's modulus a fifth too high. The moduli are Voigt's averages, an upper bound. Neighbours are counted within 1.32 times the cation's usual distance to its three nearest anions, and their means are over the cations. The mean bond length averages each kind of bond's median. The formation energy is from the elements' crystals and molecules, whose runs had their own cutoff and k-meshes, with no correction. The electrons' responses are plain r²SCAN's. The spectrum is of independent electrons on a finer mesh, with the empty bands raised by HSE06's shift. Tauc's line is fitted where α is 30,000 to 200,000 per cm, and no gap is given where it ends well below the cells' lowest transitions. The index is at 633 nm, from ε∞ in a finite field, with that spectrum's dispersion.", "check_against_measurements": {"summary": "Against measurements on dense films and bulk glasses of oxides and oxynitrides, this method's mean error, and its root-mean-square error in a change, were: density 1% low and 5% (45 cases); Young's modulus 18% low and 21% (29 cases); index 1% high and 3% (34 cases); dielectric constant κ 3% low and 37% (76 cases); Tauc gap 13% low and 23% (31 cases, and 1 with no value). Over amorphous materials of all sorts, they were 1% high and 2% for 50 bond lengths, and 1% high and 13% for 53 coordination numbers. No formation energy or thermal conductivity was compared.", "properties": {"density": {"bar": "met", "least_change_taken_as_resolved": "12%"}, "Young's modulus": {"bar": "missed, with an error in a change of 21% (23% among films), against a bar of 11% and 64% for predicting no change", "least_change_taken_as_resolved": "26%"}, "refractive index": {"bar": "missed, with an error in a change of 4.1% among films, against a bar of 3.5% and 19% for predicting no change", "least_change_taken_as_resolved": "7%"}, "dielectric constant κ": {"bar": "missed, with an error in a change of 37% (45% among films), against a bar of 15% and 90% for predicting no change", "least_change_taken_as_resolved": "57%"}, "mean bond length": {"bar": "missed, with an error in a change of 2.7% among films, against a bar of 2% and 22% for predicting no change", "least_change_taken_as_resolved": "4%"}, "mean coordination number": {"bar": "missed, with an error in a change of 13% (15% among films), against a bar of 10% and 69% for predicting no change", "least_change_taken_as_resolved": "17%"}}}, "atoms_in_the_cell": {"Ga": 6, "Ge": 9, "O": 57, "Zn": 24, "Zr": 3}, "density_g_per_cm3": 5.099, "youngs_modulus_gpa": 82.632, "mean_coordination": 4.524, "mean_bond_length_angstrom": 1.952, "formation_energy_ev_per_atom": -1.875, "bulk_modulus_gpa": 72.389, "shear_modulus_gpa": 31.545, "failures": [], "structure_from_the_learned_potential": {"cubic_cell_side_angstrom": 10.83, "positions_angstrom": {"Ga": [[1.502, 4.978, 4.051], [10.32, 4.611, 1.542], [9.886, 8.445, 8.606], [1.539, 3.536, 9.538], [5.6, 8.411, 3.688], [6.777, 4.134, 8.114]], "Ge": [[2.161, 5.762, 1.029], [8.033, 6.426, 1.339], [6.49, 6.31, 5.892], [7.998, 1.459, 6.652], [6.982, 0.847, 0.68], [3.979, 2.837, 4.488], [0.417, 10.54, 2.189], [0.014, 8.126, 5.68], [3.182, 1.891, 7.584]], "O": [[7.278, 8.856, 4.305], [0.357, 6.522, 6.4], [2.126, 5.363, 10.044], [8.224, 1.107, 4.909], [1.461, 1.774, 8.728], [8.645, 5.036, 0.36], [1.499, 8.97, 5.994], [6.887, 0.019, 6.943], [1.729, 6.783, 3.856], [5.727, 6.534, 4.3], [0.374, 4.466, 8.024], [9.409, 0.974, 7.636], [1.727, 10.049, 3.245], [5.382, 3.377, 3.683], [8.048, 8.014, 0.765], [2.459, 0.424, 6.813], [8.234, 6.123, 5.624], [8.426, 4.931, 8.112], [6.405, 5.723, 1.505], [0.9, 1.116, 1.184], [10.785, 3.639, 10.649], [0.135, 9.105, 1.242], [2.796, 2.761, 0.041], [2.33, 8.131, 8.826], [3.286, 6.549, 6.974], [5.825, 4.882, 6.664], [0.366, 6.185, 1.134], [8.633, 1.018, 0.008], [9.871, 0.417, 3.027], [3.977, 8.857, 4.367], [0.207, 9.834, 9.101], [6.805, 0.14, 2.206], [8.939, 3.078, 6.061], [9.656, 3.13, 2.388], [9.062, 6.137, 2.717], [10.785, 4.252, 4.75], [10.585, 6.878, 9.125], [8.249, 9.195, 8.876], [9.542, 8.653, 6.746], [6.203, 10.581, 10.299], [5.198, 7.891, 9.936], [6.945, 2.341, 7.823], [3.043, 4.356, 4.88], [3.841, 5.303, 1.473], [5.734, 4.435, 9.571], [10.182, 8.301, 4.097], [4.229, 1.326, 8.89], [2.902, 10.143, 0.245], [0.51, 1.453, 5.253], [5.02, 8.458, 1.914], [3.008, 3.646, 8.069], [1.494, 4.308, 2.253], [4.252, 2.304, 6.155], [6.14, 2.369, 0.451], [2.937, 1.761, 3.591], [6.161, 7.672, 6.964], [2.564, 7.522, 1.03]], "Zn": [[8.485, 7.354, 4.088], [0.36, 1.36, 7.156], [2.879, 7.61, 5.284], [4.512, 7.5, 8.211], [1.769, 9.721, 7.828], [2.082, 0.286, 4.817], [2.279, 0.893, 10.355], [4.556, 2.98, 10.116], [10.042, 2.036, 0.774], [5.965, 0.651, 8.486], [1.543, 8.784, 10.631], [4.806, 6.835, 0.713], [6.996, 8.599, 10.147], [0.27, 7.565, 2.522], [9.761, 5.057, 9.548], [8.049, 10.517, 3.556], [9.276, 0.068, 9.312], [3.864, 4.677, 6.668], [2.29, 2.493, 1.908], [3.05, 8.761, 2.551], [6.842, 4.133, 0.341], [7.556, 9.086, 6.822], [5.173, 5.089, 2.967], [4.671, 9.591, 0.264]], "Zr": [[1.562, 6.316, 8.269], [9.849, 2.286, 4.284], [9.775, 4.859, 6.521]]}}, "structure_relaxed_by_dft": {"cubic_cell_side_angstrom": 10.761, "positions_angstrom": {"Ga": [[1.496, 4.935, 4.041], [10.203, 4.603, 1.591], [9.855, 8.395, 8.483], [1.5, 3.504, 9.473], [5.56, 8.424, 3.646], [6.738, 4.147, 8.116]], "Ge": [[2.121, 5.708, 1.018], [7.957, 6.38, 1.369], [6.421, 6.305, 5.861], [7.927, 1.472, 6.648], [6.9, 0.804, 0.736], [4.028, 2.758, 4.441], [0.357, 10.471, 2.133], [0.052, 8.084, 5.571], [3.169, 1.875, 7.542]], "O": [[7.24, 8.786, 4.338], [0.363, 6.493, 6.341], [2.124, 5.326, 9.97], [8.174, 1.09, 4.907], [1.46, 1.743, 8.652], [8.555, 5.019, 0.348], [1.524, 8.945, 5.903], [6.806, 0.035, 6.906], [1.72, 6.745, 3.851], [5.598, 6.536, 4.295], [0.386, 4.438, 7.96], [9.345, 0.966, 7.62], [1.661, 9.953, 3.185], [5.443, 3.342, 3.673], [7.978, 8.002, 0.879], [2.518, 0.397, 6.749], [8.164, 6.116, 5.596], [8.377, 4.972, 8.091], [6.338, 5.674, 1.541], [0.868, 1.123, 1.155], [10.687, 3.63, 10.578], [0.066, 9.056, 1.158], [2.753, 2.741, 0.053], [2.401, 8.071, 8.733], [3.278, 6.498, 6.858], [5.808, 4.85, 6.628], [0.33, 6.153, 1.105], [8.555, 0.953, 0.065], [9.767, 0.41, 3.008], [3.95, 8.954, 4.321], [0.255, 9.772, 9.025], [6.685, 0.073, 2.255], [8.853, 3.073, 6.049], [9.539, 3.087, 2.378], [8.983, 5.993, 2.735], [10.699, 4.227, 4.734], [10.595, 6.86, 9.062], [8.212, 9.105, 8.813], [9.508, 8.637, 6.637], [6.168, 10.485, 10.245], [5.192, 7.812, 9.869], [6.911, 2.342, 7.872], [3.067, 4.286, 4.789], [3.793, 5.237, 1.48], [5.681, 4.449, 9.57], [10.128, 8.267, 3.993], [4.182, 1.301, 8.879], [2.867, 10.052, 0.324], [0.547, 1.443, 5.189], [4.993, 8.384, 1.872], [2.994, 3.637, 8.015], [1.441, 4.266, 2.246], [4.276, 2.297, 6.137], [6.068, 2.331, 0.499], [2.991, 1.674, 3.541], [6.095, 7.667, 6.931], [2.507, 7.475, 1.027]], "Zn": [[8.453, 7.301, 4.041], [0.351, 1.336, 7.084], [2.94, 7.595, 5.192], [4.463, 7.498, 8.14], [1.809, 9.653, 7.747], [2.117, 0.192, 4.781], [2.273, 0.866, 10.298], [4.505, 2.992, 10.074], [9.937, 2.048, 0.744], [5.926, 0.645, 8.474], [1.498, 8.704, 10.512], [4.771, 6.741, 0.688], [6.99, 8.527, 10.117], [0.385, 7.566, 2.461], [9.72, 5.082, 9.514], [8.0, 10.431, 3.564], [9.216, 0.049, 9.285], [3.867, 4.62, 6.583], [2.256, 2.452, 1.919], [3.073, 8.854, 2.42], [6.792, 4.072, 0.405], [7.516, 9.054, 6.719], [5.083, 5.064, 2.997], [4.626, 9.482, 0.181]], "Zr": [[1.604, 6.239, 8.167], [9.769, 2.267, 4.264], [9.695, 4.857, 6.485]]}}, "run_times": ["melt and quench on the learned potential PET-MAD-S 1.6 (with VASP's single points, to correct its pressure), 6 runs (97 to 102 atoms): 2,259 to 3,826 s each on 16 vCPUs (AMD EPYC, Intel Xeon).", "r²SCAN+rVV10 relaxation in VASP, 6 runs (97 to 102 atoms): 925 to 2,146 s each on 16 vCPUs (AMD EPYC, Intel Xeon).", "r²SCAN response to a field in VASP, 4 runs (97 to 102 atoms): 1,915 to 3,125 s each on 16 vCPUs (AMD EPYC, Intel Xeon).", "r²SCAN+rVV10 force constants in VASP, 4 runs (97 to 102 atoms): 1,265 to 3,119 s each on 16 vCPUs (AMD EPYC).", "r²SCAN+rVV10 elastic constants in VASP, 6 runs (97 to 102 atoms): 2,205 to 5,213 s each on 16 vCPUs (AMD EPYC, Intel Xeon).", "HSE06 levels in VASP, 4 runs (97 to 102 atoms): 403 to 992 s each on 16 vCPUs (AMD EPYC, Intel Xeon).", "r²SCAN optical spectrum in VASP, 4 runs (97 to 102 atoms): 1,827 to 2,424 s each on 16 vCPUs (AMD EPYC)."]}